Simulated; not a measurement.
{"formula": "CrN", "space_group": "Pmmn", "property": "the optical frequencies, with the atoms that move in each", "method": {"name": "lattice dynamics at Γ, starting from the crystal as relaxed in vdW-DF-cx", "program": "VASP 6.6.1", "run_in": "vdW-DF-cx", "as_run": ["VASP calculated the vibrations at Γ from displacements in vdW-DF-cx, for the relaxed crystal, in its magnetic order."], "in_general": "The harmonic frequencies at the zone centre of the primitive cell are calculated in the ground state's own method and magnetic order, for a metal or an insulator. They leave out the longitudinal shift, anharmonicity and the rest of the zone, so they can't show that a crystal is stable. Against 15 or more crystals' measurements, r²SCAN's and HSE06's highest frequency was typically 2 or 3% off, more if soft. Our DFT code gives the force constants, or VASP the forces on displaced atoms, from which our own scripts take them. The scripts impose the crystal's symmetry and the acoustic sum rule, and find the modes."}, "notes": ["VASP calculated the vibrations at Γ from displacements in vdW-DF-cx, for the relaxed crystal, in its magnetic order."], "structure": {"origin_choice": 2, "cell": {"a": 2.975, "b": 4.038, "c": 2.823}, "sites": [["Cr", "2a", 0.25, 0.25, 0.2018], ["N", "2b", 0.25, 0.75, 0.2892]], "relaxed_in": "vdW-DF-cx", "starting_structure": "a measured one from the Crystallography Open Database"}, "values": {"lowest_optical_vibration_at_Γ_in_cm⁻¹": 218, "highest_vibration_at_Γ_without_the_longitudinal_shift_in_cm⁻¹": 552}, "notes_on_the_results": {"notes": ["Optical vibrations at Γ in cm⁻¹, each with the element that has the largest share of its kinetic energy: 218 (93% Cr), 221 (99% Cr), 229 (79% N), 239 (96% Cr), 380 (79% N), 384 (99% N), 462 (79% N), 486 (93% N), 552 (96% N).", "Each element's frequency in cm⁻¹, if one of its atoms moved in every primitive cell, all in step, with the other atoms held, as a root mean square over sites and directions: Cr 211 and N 406. That leaves out the forces between an atom and its own copies, the nearest 2.8 Å away, so an atom that moved alone could be far faster. The root mean square of all the frequencies at Γ, with the three acoustic ones as zero, is 323 cm⁻¹."]}, "run_times": {"this_calculation": ["VASP, vdW-DF-cx forces in one displaced cell for Γ phonons, 6 runs (8 atoms, 1,296 k-points, spin-polarised): 3.5 to 23 min each on 16 vCPUs, summing to 67 min."]}}